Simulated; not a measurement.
{"series": "the reactions of one O vacancy (at O194, a vacancy of O) in a stack of amorphous HfO₂ on amorphous In₂O₃, by the reagent", "what_changes": "the reagent", "about": "These values are gathered from the members' own records, and the series may have further members that aren't given here. A pair of members is compared in the methods that have both. The methods disagree on it if two put it in opposite orders, each by more than any stated margin, and it's otherwise too close to tell if one is within that margin. Signs are counted likewise. A percentage is null where the mean size is within the margin. Agreement between methods doesn't show that they're right.", "quantities": [{"quantity": "the barrier from the start, in eV", "methods_and_checks": [{"for": ["H that leaves"], "about": "Plane-wave PAW DFT, with waves that fade out about a cutoff of 510 eV and end at 561, the one k-point (¼, ¼, ¼) and 0.01 eV of Gaussian smearing. A learned potential proposed each route, and r²SCAN and HSE06 each relaxed its ends and its elastic band, unless a member's note says otherwise. The other hybrids are single points on HSE06's path, and the other functionals on r²SCAN's. Each member has its own lowest route, so the partner atoms can differ, as well as what the series changes. A route has a start and an end. Each is this route's own local minimum, with the reactants or the products side by side, and their lowest form can lie well under it. Against 10 measured activation energies of H₂'s reaction with dangling bonds and of the H's loss, with zero-point terms, HSE06 was 0.35 eV off on average (16% of their size). That missed our marks, but beat predicting no change between like cases. The others' mean misses were: HISS 0.36 eV (17%), r²SCAN 0.39 eV (18%). At the Si and Ge of a channel, its barriers counted from H₂ in the gas were on average 0.33 eV too low (21%), and its energies to free an H atom 0.48 eV too high (18%). Some of the measured barriers count from H₂ dissolved in the oxide, which could move that first error by 0.1 eV (6%) either way. Those are all in Si, SiGe, SiC or SiO₂, and no other material's, passivant's or step's energy was checked."}, {"for": ["H₂"], "about": "Plane-wave PAW DFT, with waves that fade out about a cutoff of 510 eV and end at 561, the one k-point (¼, ¼, ¼) and 0.01 eV of Gaussian smearing. A learned potential proposed each route, and r²SCAN and HSE06 each relaxed its ends and its elastic band, unless a member's note says otherwise. The other hybrids are single points on HSE06's path, and the other functionals on r²SCAN's. Each member has its own lowest route, so the partner atoms can differ, as well as what the series changes. A route has a start and an end. Each is this route's own local minimum, with the reactants or the products side by side, and their lowest form can lie well under it. A site alone was relaxed once from the clean stack's structure, with no search for lower forms. Against 10 measured activation energies of H₂'s reaction with dangling bonds and of the H's loss, with zero-point terms, HSE06 was 0.35 eV off on average (16% of their size). That missed our marks, but beat predicting no change between like cases. The others' mean misses were: HISS 0.36 eV (17%), r²SCAN 0.39 eV (18%). At the Si and Ge of a channel, its barriers counted from H₂ in the gas were on average 0.33 eV too low (21%), and its energies to free an H atom 0.48 eV too high (18%). Some of the measured barriers count from H₂ dissolved in the oxide, which could move that first error by 0.1 eV (6%) either way. Those are all in Si, SiGe, SiC or SiO₂, and no other material's, passivant's or step's energy was checked."}], "members": [{"member": "H that leaves", "note": "The step is H in the O vacancy → the vacancy + H on a nearby anion, in a cell of charge +1. The two paths differ in whether In13–O90, In35–O101, In38–O126, In8–O96, In13–O174, In32–O83, In39–O109, In46–O225 and In49–In50 change, so some of the functionals' spread may come from that.", "HSE06": 1.32, "HISS": 1.81, "r²SCAN": 1.11}, {"member": "H₂", "note": "The step is the O vacancy + H₂ → 2 H on its cations. The two paths differ in whether In2–O79, In35–O101 and In37–O83 change, so some of the functionals' spread may come from that.", "HSE06": 0.51, "HISS": 0.5, "r²SCAN": 0.46, "r²SCAN+rVV10": 0.46, "RPBE": 0.58}], "agreement": {"margin": 0.05, "all methods": {"on_each_member's_sign": {"agree": 2, "disagree": 0}, "on_each_pair's_order": {"agree": 1, "disagree": 0}}, "HISS against HSE06": {"on_each_member's_sign": {"agree": 2, "disagree": 0}, "on_each_pair's_order": {"agree": 1, "disagree": 0}, "mean_difference": 0.24, "mean_absolute_difference_as_percent_of_the_mean_size": 27.3, "mean_absolute_difference_in_changes_between_members_as_percent_of_their_mean_size": 61.7}, "r²SCAN against HSE06": {"on_each_member's_sign": {"agree": 2, "disagree": 0}, "on_each_pair's_order": {"agree": 1, "disagree": 0}, "mean_difference": -0.13, "mean_absolute_difference_as_percent_of_the_mean_size": 14.2, "mean_absolute_difference_in_changes_between_members_as_percent_of_their_mean_size": 19.8}}}, {"quantity": "the reverse barrier, in eV", "methods_and_checks": [{"for": ["H that leaves"], "about": "Plane-wave PAW DFT, with waves that fade out about a cutoff of 510 eV and end at 561, the one k-point (¼, ¼, ¼) and 0.01 eV of Gaussian smearing. A learned potential proposed each route, and r²SCAN and HSE06 each relaxed its ends and its elastic band, unless a member's note says otherwise. The other hybrids are single points on HSE06's path, and the other functionals on r²SCAN's. Each member has its own lowest route, so the partner atoms can differ, as well as what the series changes. A route has a start and an end. Each is this route's own local minimum, with the reactants or the products side by side, and their lowest form can lie well under it. Against 10 measured activation energies of H₂'s reaction with dangling bonds and of the H's loss, with zero-point terms, HSE06 was 0.35 eV off on average (16% of their size). That missed our marks, but beat predicting no change between like cases. The others' mean misses were: HISS 0.36 eV (17%), r²SCAN 0.39 eV (18%). At the Si and Ge of a channel, its barriers counted from H₂ in the gas were on average 0.33 eV too low (21%), and its energies to free an H atom 0.48 eV too high (18%). Some of the measured barriers count from H₂ dissolved in the oxide, which could move that first error by 0.1 eV (6%) either way. Those are all in Si, SiGe, SiC or SiO₂, and no other material's, passivant's or step's energy was checked."}, {"for": ["H₂"], "about": "Plane-wave PAW DFT, with waves that fade out about a cutoff of 510 eV and end at 561, the one k-point (¼, ¼, ¼) and 0.01 eV of Gaussian smearing. A learned potential proposed each route, and r²SCAN and HSE06 each relaxed its ends and its elastic band, unless a member's note says otherwise. The other hybrids are single points on HSE06's path, and the other functionals on r²SCAN's. Each member has its own lowest route, so the partner atoms can differ, as well as what the series changes. A route has a start and an end. Each is this route's own local minimum, with the reactants or the products side by side, and their lowest form can lie well under it. A site alone was relaxed once from the clean stack's structure, with no search for lower forms. Against 10 measured activation energies of H₂'s reaction with dangling bonds and of the H's loss, with zero-point terms, HSE06 was 0.35 eV off on average (16% of their size). That missed our marks, but beat predicting no change between like cases. The others' mean misses were: HISS 0.36 eV (17%), r²SCAN 0.39 eV (18%). At the Si and Ge of a channel, its barriers counted from H₂ in the gas were on average 0.33 eV too low (21%), and its energies to free an H atom 0.48 eV too high (18%). Some of the measured barriers count from H₂ dissolved in the oxide, which could move that first error by 0.1 eV (6%) either way. Those are all in Si, SiGe, SiC or SiO₂, and no other material's, passivant's or step's energy was checked."}], "members": [{"member": "H that leaves", "note": "The step is H in the O vacancy → the vacancy + H on a nearby anion, in a cell of charge +1. The two paths differ in whether In13–O90, In35–O101, In38–O126, In8–O96, In13–O174, In32–O83, In39–O109, In46–O225 and In49–In50 change, so some of the functionals' spread may come from that.", "HSE06": 2.16, "HISS": 2.38, "r²SCAN": 1.89}, {"member": "H₂", "note": "The step is the O vacancy + H₂ → 2 H on its cations. The two paths differ in whether In2–O79, In35–O101 and In37–O83 change, so some of the functionals' spread may come from that.", "HSE06": 0.88, "HISS": 1.15, "r²SCAN": 0.77, "r²SCAN+rVV10": 0.75, "RPBE": 0.49}], "agreement": {"margin": 0.05, "all methods": {"on_each_member's_sign": {"agree": 2, "disagree": 0}, "on_each_pair's_order": {"agree": 1, "disagree": 0}}, "HISS against HSE06": {"on_each_member's_sign": {"agree": 2, "disagree": 0}, "on_each_pair's_order": {"agree": 1, "disagree": 0}, "mean_difference": 0.245, "mean_absolute_difference_as_percent_of_the_mean_size": 16.1, "mean_absolute_difference_in_changes_between_members_as_percent_of_their_mean_size": 3.9}, "r²SCAN against HSE06": {"on_each_member's_sign": {"agree": 2, "disagree": 0}, "on_each_pair's_order": {"agree": 1, "disagree": 0}, "mean_difference": -0.19, "mean_absolute_difference_as_percent_of_the_mean_size": 12.5, "mean_absolute_difference_in_changes_between_members_as_percent_of_their_mean_size": 12.5}}}, {"quantity": "the reaction energy, in eV", "methods_and_checks": [{"for": ["H that leaves"], "about": "Plane-wave PAW DFT, with waves that fade out about a cutoff of 510 eV and end at 561, the one k-point (¼, ¼, ¼) and 0.01 eV of Gaussian smearing. A learned potential proposed each route, and r²SCAN and HSE06 each relaxed its ends and its elastic band, unless a member's note says otherwise. The other hybrids are single points on HSE06's path, and the other functionals on r²SCAN's. Each member has its own lowest route, so the partner atoms can differ, as well as what the series changes. A route has a start and an end. Each is this route's own local minimum, with the reactants or the products side by side, and their lowest form can lie well under it. Against 10 measured activation energies of H₂'s reaction with dangling bonds and of the H's loss, with zero-point terms, HSE06 was 0.35 eV off on average (16% of their size). That missed our marks, but beat predicting no change between like cases. The others' mean misses were: HISS 0.36 eV (17%), r²SCAN 0.39 eV (18%). At the Si and Ge of a channel, its barriers counted from H₂ in the gas were on average 0.33 eV too low (21%), and its energies to free an H atom 0.48 eV too high (18%). Some of the measured barriers count from H₂ dissolved in the oxide, which could move that first error by 0.1 eV (6%) either way. Those are all in Si, SiGe, SiC or SiO₂, and no other material's, passivant's or step's energy was checked."}, {"for": ["H₂"], "about": "Plane-wave PAW DFT, with waves that fade out about a cutoff of 510 eV and end at 561, the one k-point (¼, ¼, ¼) and 0.01 eV of Gaussian smearing. A learned potential proposed each route, and r²SCAN and HSE06 each relaxed its ends and its elastic band, unless a member's note says otherwise. The other hybrids are single points on HSE06's path, and the other functionals on r²SCAN's. Each member has its own lowest route, so the partner atoms can differ, as well as what the series changes. A route has a start and an end. Each is this route's own local minimum, with the reactants or the products side by side, and their lowest form can lie well under it. A site alone was relaxed once from the clean stack's structure, with no search for lower forms. Against 10 measured activation energies of H₂'s reaction with dangling bonds and of the H's loss, with zero-point terms, HSE06 was 0.35 eV off on average (16% of their size). That missed our marks, but beat predicting no change between like cases. The others' mean misses were: HISS 0.36 eV (17%), r²SCAN 0.39 eV (18%). At the Si and Ge of a channel, its barriers counted from H₂ in the gas were on average 0.33 eV too low (21%), and its energies to free an H atom 0.48 eV too high (18%). Some of the measured barriers count from H₂ dissolved in the oxide, which could move that first error by 0.1 eV (6%) either way. Those are all in Si, SiGe, SiC or SiO₂, and no other material's, passivant's or step's energy was checked."}], "members": [{"member": "H that leaves", "note": "The step is H in the O vacancy → the vacancy + H on a nearby anion, in a cell of charge +1. The two paths differ in whether In13–O90, In35–O101, In38–O126, In8–O96, In13–O174, In32–O83, In39–O109, In46–O225 and In49–In50 change, so some of the functionals' spread may come from that.", "HSE06": -0.84, "HISS": -0.57, "r²SCAN": -0.79}, {"member": "H₂", "note": "The step is the O vacancy + H₂ → 2 H on its cations. The two paths differ in whether In2–O79, In35–O101 and In37–O83 change, so some of the functionals' spread may come from that.", "HSE06": -0.37, "HISS": -0.65, "r²SCAN": -0.3, "r²SCAN+rVV10": -0.29, "RPBE": 0.09}], "agreement": {"margin": 0.05, "all methods": {"on_each_member's_sign": {"agree": 1, "disagree": 1}, "on_each_pair's_order": {"agree": 0, "disagree": 1}}, "HISS against HSE06": {"on_each_member's_sign": {"agree": 2, "disagree": 0}, "on_each_pair's_order": {"agree": 0, "disagree": 1}, "mean_difference": -0.005, "mean_absolute_difference_as_percent_of_the_mean_size": 45.5, "mean_absolute_difference_in_changes_between_members_as_percent_of_their_mean_size": 117.0}, "r²SCAN against HSE06": {"on_each_member's_sign": {"agree": 2, "disagree": 0}, "on_each_pair's_order": {"agree": 1, "disagree": 0}, "mean_difference": 0.06, "mean_absolute_difference_as_percent_of_the_mean_size": 9.9, "mean_absolute_difference_in_changes_between_members_as_percent_of_their_mean_size": 4.3}}}]}